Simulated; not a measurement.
{"formula": "ScZrTaO6", "space_group": "P4_2nm", "property": "effective masses", "method": {"name": "r²SCAN without spin–orbit coupling or phonons, as the bare bands' conductivity masses, averaged over each edge's carriers at 300 K", "program": "The DFT code and BoltzTraP2 26.3.1", "known_error": "In our tests against HSE06 with spin–orbit coupling, r²SCAN's mean masses were 8% off for the electrons of 12 semiconductors and 13% off for the holes of nine, which were mostly too light."}, "notes": ["A carrier's mass is the harmonic mean over directions.", "The distance to the next band is the least at one k-point, among the states within 0.1 eV of the edge.", "Spin–orbit coupling on its heavy atoms can change the masses markedly.", "Coordinates of k are in the reciprocal axes of the conventional cell.", "The remaining notes are on the crystal's structure and ground state.", "In a wide-gap oxide of Ti, V, Nb, Ta, Mo or W, the gap in r²SCAN is typically 0 to 15% below the measured edge of absorption, by our tests."], "structure": {"cell": {"a": 4.799, "c": 9.518}, "sites": [["Sc", "2a", 0, 0, 0], ["Zr", "2a", 0, 0, 0.333], ["Ta", "2a", 0, 0, 0.6671], ["O", "4c", 0.1907, 0.1907, 0.5089], ["O", "4c", 0.1918, 0.1918, 0.8252], ["O", "4c", 0.205, 0.205, 0.1688]], "relaxed_in": "r²SCAN", "starting_structure": "a calculated one from the Alexandria database"}, "values": {"electron_mass_mₑ": 1.8, "electron_masses_by_direction_mₑ": {"in the ab plane": 2.3, "along c": 1.2}, "electron_density_of_states_mass_mₑ": 5.5, "effective_density_of_conduction_states_at_300_K_per_cm3": 3.2e+20, "conduction_bottom_at": "near k = (0.28, 0, 0)", "distance_to_the_next_conduction_band_eV": 0.0, "hole_mass_mₑ": 2.0, "hole_masses_by_direction_mₑ": {"in the ab plane": 1.9, "along c": 2.3}, "hole_density_of_states_mass_mₑ": 2.0, "effective_density_of_valence_states_at_300_K_per_cm3": 7.3e+19, "valence_top_at": "Γ", "distance_to_the_next_valence_band_eV": 0.25}, "ground_state": {"method": "r²SCAN", "program": "dft", "energy_above_hull_meV_per_atom": 37, "magnetic_order": "none"}, "run_times": {"this_property": ["r²SCAN single point with band energies, 2 runs (18 atoms, 75 k-points): 12 s (bands at 1 k-point) and 22 s (bands at 32 k-points) on 4 vCPUs (AMD EPYC).", "r²SCAN single point with band energies, 5 runs (18 atoms, 75 k-points): from 12 s (bands at 111 k-points) to 29 s (bands at 320 k-points) on 16 vCPUs (AMD EPYC), summing to 1.7 min.", "BoltzTraP2, band interpolation and Boltzmann transport (18 atoms, 6 bands, 535 irreducible k-points): 16 s on 4 vCPUs (AMD EPYC).", "Together these used 31 vCPU-minutes."]}}